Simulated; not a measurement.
{"series": "Pb on Ti's site in different crystals", "what_changes": "the host, in order of its band gap", "about": "These values are gathered from the members' own records, and the series may have further members that aren't given here. A pair of members is compared in the methods that have both. The methods disagree on it if two put it in opposite orders, each by more than any stated margin, and it's otherwise too close to tell if one is within that margin. Signs are counted likewise. A percentage is null where the mean size is within the margin. Agreement between methods doesn't show that they're right.", "quantities": [{"quantity": "the acceptor level, at which it turns negative, in eV above the valence-band top", "methods_and_checks": ["Each member is one guest atom in a supercell at one k-point, corrected for the cell's size, and usually by a larger cell in r²SCAN, which in narrow gaps has four. With VASP its structures were searched for in PBEsol and relaxed in r²SCAN, with rVV10 where that is named. The hybrids HSE06 and DD-RSH-CAM, in our DFT code, start mainly from those and from each other's, and r²SCAN's levels are set against HSE06's band edges, so the three aren't independent. Spin–orbit coupling is left out. Where an element has several sites, members may be on different ones. A value that isn't settled is left out, and the members' own records have further doubts. On 104 measured levels r²SCAN was 14% of the gap off on average, which passed our mark. It missed on 3d metals on a site and in Ge. On 105 measured levels HSE06 was 13% of the gap off on average, which passed our mark. It missed on 3d metals on a site, on interstitials and in Ge. On 98 measured levels DD-RSH-CAM was 16% of the gap off on average, which passed our mark. It missed on 3d metals on a site, on interstitials, in Ge, on single acceptors, on interstitial hydrogen and on 3d metals. The tests of the method as it's run here weren't blind: the calculation, and our rules for which values count, were refined after results on those cases had been seen, though nothing was fitted to them. In earlier blind tests against measurement, all three passed our mark on hydrogen and missed it on single donors, and r²SCAN passed it on 3d metals and missed it on single acceptors. A level in the gap is never negative, so the tally of signs says nothing here."], "members": [{"member": "TiO2 (P4_2/mnm)", "note": "It is (0/−2) in each method.", "r²SCAN": 2.59, "HSE06": 2.7, "DD-RSH-CAM": 3.11}, {"member": "BaTiO3 (P4mm)", "note": "It is (0/−2) in each method. The host is probably unstable at 0 K.", "r²SCAN": 2.65, "HSE06": 2.49, "DD-RSH-CAM": 2.99}, {"member": "SrTiO3 (Pm-3m)", "note": "It is (0/−2) in each method. The host is probably unstable at 0 K.", "r²SCAN": 3.11, "HSE06": 3.04, "DD-RSH-CAM": 3.63}, {"member": "TiO2 (I4_1/amd)", "note": "It is (0/−2) in each method.", "r²SCAN": 3.32, "HSE06": 3.42, "DD-RSH-CAM": 4.06}, {"member": "BaTiO3 (R3m)", "note": "It is (0/−2) in each method.", "r²SCAN": 2.9, "HSE06": 2.86, "DD-RSH-CAM": 3.37}], "agreement": {"margin": 0.05, "all methods": {"on_each_member's_sign": {"agree": 5, "disagree": 0}, "on_each_pair's_order": {"agree": 9, "disagree": 1}}, "HSE06 against r²SCAN": {"on_each_member's_sign": {"agree": 5, "disagree": 0}, "on_each_pair's_order": {"agree": 9, "disagree": 1}, "mean_difference": -0.012, "mean_absolute_difference_as_percent_of_the_mean_size": 3.3, "mean_absolute_difference_in_changes_between_members_as_percent_of_their_mean_size": 37.0}, "DD-RSH-CAM against r²SCAN": {"on_each_member's_sign": {"agree": 5, "disagree": 0}, "on_each_pair's_order": {"agree": 9, "disagree": 1}, "mean_difference": 0.518, "mean_absolute_difference_as_percent_of_the_mean_size": 17.8, "mean_absolute_difference_in_changes_between_members_as_percent_of_their_mean_size": 44.3}}}, {"quantity": "formation energy from the elements at 0 K, with the Fermi level in mid-gap, in eV", "methods_and_checks": ["The guest comes from its element at 0 K, and any atom that it replaces returns to its own, so no compound limits their chemical potentials. The Fermi level is in the middle of HSE06's gap, and each method has its own lowest charge there. The elements have r²SCAN's structures and magnetic orders in each method, but for weak moments and moves worth under 0.05 eV, and any change that r²SCAN found in a larger supercell is added in each. Unless it's noted otherwise, the r²SCAN and rev-vdW-DF2 values are VASP's, shifted by our DFT code's difference from it on single points in r²SCAN. The HSE06 value comes from the same code and supercells as its levels, with no dispersion forces. The rev-vdW-DF2 value comes from single points in VASP on r²SCAN's structures and spins, at each charge within 0.5 eV of the lowest in r²SCAN. HSE06's and rev-vdW-DF2's formation energies haven't been checked against measurements."], "members": [{"member": "TiO2 (P4_2/mnm)", "note": "HSE06's value rests on elemental Ti, and a hybrid is poorly suited to a metal with partly filled d bands.", "r²SCAN": 7.8, "HSE06": 7.91, "rev-vdW-DF2": 7.67}, {"member": "BaTiO3 (P4mm)", "note": "HSE06's value rests on elemental Ti, and a hybrid is poorly suited to a metal with partly filled d bands. The host is probably unstable at 0 K.", "r²SCAN": 7.8, "HSE06": 7.95, "rev-vdW-DF2": 7.73}, {"member": "SrTiO3 (Pm-3m)", "note": "HSE06's value rests on elemental Ti, and a hybrid is poorly suited to a metal with partly filled d bands. The host is probably unstable at 0 K.", "r²SCAN": 8.52, "HSE06": 8.61, "rev-vdW-DF2": 8.39}, {"member": "TiO2 (I4_1/amd)", "note": "HSE06's value rests on elemental Ti, and a hybrid is poorly suited to a metal with partly filled d bands.", "r²SCAN": 8.18, "HSE06": 8.29, "rev-vdW-DF2": 8.06}, {"member": "BaTiO3 (R3m)", "note": "HSE06's value rests on elemental Ti, and a hybrid is poorly suited to a metal with partly filled d bands.", "r²SCAN": 7.74, "HSE06": 7.93, "rev-vdW-DF2": 7.66}], "agreement": {"margin": 0.1, "all methods": {"on_each_member's_sign": {"agree": 5, "disagree": 0}, "on_each_pair's_order": {"agree": 7, "disagree": 0, "too_close_to_tell": 3}}, "HSE06 against r²SCAN": {"on_each_member's_sign": {"agree": 5, "disagree": 0}, "on_each_pair's_order": {"agree": 7, "disagree": 0, "too_close_to_tell": 3}, "mean_difference": 0.13, "mean_absolute_difference_as_percent_of_the_mean_size": 1.6, "mean_absolute_difference_in_changes_between_members_as_percent_of_their_mean_size": 12.4}, "rev-vdW-DF2 against r²SCAN": {"on_each_member's_sign": {"agree": 5, "disagree": 0}, "on_each_pair's_order": {"agree": 7, "disagree": 0, "too_close_to_tell": 3}, "mean_difference": -0.106, "mean_absolute_difference_as_percent_of_the_mean_size": 1.3, "mean_absolute_difference_in_changes_between_members_as_percent_of_their_mean_size": 8.8}}}]}